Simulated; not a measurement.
{"formula": "Mg5Cu3", "space_group": "P4/mmm", "property": "electric field gradients and quadrupole couplings", "method": {"name": "r²SCAN", "program": "dft", "known_error": "In our tests on 74 crystals, 83 quadrupole couplings of various elements lay typically 10% from the measured ones, and within 25% four times in five, though small ones can be far off."}, "notes": ["The gradients are for atoms at rest. Vzz is the tensor's principal value of largest size. A coupling is the size of eQVzz/h, for the isotope's tabulated quadrupole moment Q (Stone, IAEA, INDC(NDS)-0833, 2021). A site's number counts its element's sites in the structure's order."], "caution": "Some of these results are doubtful; see the notes after them.", "values": {"sites": {"Mg1": {"Vzz_1e21_V_per_m2": 0.14, "asymmetry": 0.0, "isotope": "25Mg", "quadrupole_coupling_size_MHz": 0.65, "highest_NQR_line_MHz": 0.195}, "Mg2": {"Vzz_1e21_V_per_m2": 0.25, "asymmetry": 0.0, "isotope": "25Mg", "quadrupole_coupling_size_MHz": 1.21, "highest_NQR_line_MHz": 0.363}, "Mg3": {"Vzz_1e21_V_per_m2": 0.34, "asymmetry": 0.0, "isotope": "25Mg", "quadrupole_coupling_size_MHz": 1.63, "highest_NQR_line_MHz": 0.49}, "Cu1": {"Vzz_1e21_V_per_m2": 1.06, "asymmetry": 0.0, "Vzz_axis": "along c", "isotope": "63Cu", "quadrupole_coupling_size_MHz": 5.62, "highest_NQR_line_MHz": 2.81}, "Cu2": {"Vzz_1e21_V_per_m2": 0.18, "asymmetry": 0.0, "Vzz_axis": "along c", "isotope": "63Cu", "quadrupole_coupling_size_MHz": 0.957, "highest_NQR_line_MHz": 0.478}}}, "structure": {"cell": {"a": 3.162, "c": 13.526}, "sites": [["Mg", "1a", 0, 0, 0], ["Mg", "2g", 0, 0, 0.225], ["Mg", "2h", 0.5, 0.5, 0.3883], ["Cu", "1b", 0, 0, 0.5], ["Cu", "2h", 0.5, 0.5, 0.1127]], "relaxed_in": "r²SCAN", "starting_structure": "a calculated one from the Alexandria database"}, "ground_state": {"method": "r²SCAN", "program": "dft", "energy_above_hull_meV_per_atom": 48, "magnetic_order": "none"}, "notes_on_the_results": {"notes": ["At Cu2, a coarser mesh of k-points changes the gradient by 20%.", "By Löwdin's projections, Cu1's d orbitals hold 9.87 electrons, and dxy + dx²−y² − (dxz + dyz)/2 − dz² is 0.00, with z along the axis of Vzz; Cu2's d orbitals hold 9.87 electrons, and dxy + dx²−y² − (dxz + dyz)/2 − dz² is 0.00, with z along the axis of Vzz. These counts move charge from anions to cations, so they compare only between sites with like neighbours, and to about 0.03 electron. A positive imbalance makes Vzz more positive, but uneven p orbitals, which aren't counted, often outweigh it.", "At Mg1, Mg2 and Mg3, a coarser mesh of k-points may change the gradient by up to a quarter, or by 0.04 × 10²¹ V/m² where it is small."]}, "run_times": {"this_property": ["r²SCAN single point with electric field gradients (8 atoms, 2,888 k-points): 13 s on 16 vCPUs (AMD EPYC).", "r²SCAN single point with electric field gradients (8 atoms, 1,350 k-points): 29 s on 4 vCPUs (AMD EPYC).", "r²SCAN single point (8 atoms, 676 k-points): 22 s on 4 vCPUs (AMD EPYC).", "Together these used 6.9 vCPU-minutes."]}}